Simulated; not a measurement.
{"material": "amorphous B₁O₁.₀₉N₀.₂₇ on monolayer MoS₂", "family": "amorphous insulators on monolayer channels", "design": {"channel": "MoS2", "host": "B", "guest": null, "share": 0.5, "nitrogen": 0.2}, "what": "one periodic stack of amorphous B₁O₁.₀₉N₀.₂₇ and monolayer MoS₂, with two interfaces", "formula": "Mo12B64H8N18O73S24", "method": "A stack is periodic, with one perfect trigonal prismatic sheet of 12 formula units between the two faces of a film of the insulator. The film was melted and quenched alone by the learned potential PET-MAD, with every mass set to 25 u, and four hydrogens on each face, which extra anions balance (two H₂O in an oxide). Restraints kept it within 21 Å, the anions apart, and each hydrogen on an anion near its face. That potential, with D3's dispersion, laid the sheet on the film and set the stack's height. Then r²SCAN+rVV10 relaxed its atoms for up to about eight steps at Γ, and r²SCAN at one other k-point lined up the sheet and the film's middle by the potentials at their atoms. The insulator's edges are medians over 6 cells of the glass alone, which PET-MAD quenched and r²SCAN relaxed. They are from PBE0 with 1/ε∞ of exact exchange, in one snapshot of PET-MAD's zero-point and 300 K vibrations. The sheet is cut from the 2H crystal, as r²SCAN+rVV10 relaxes that. Its edges are the free sheet's in HSE06, each moved as spin–orbit coupling moves r²SCAN's. The code is our DFT code, but for the crystal, the spin–orbit shifts and the glass's ε∞, which are VASP's.", "check_against_measurements": {"summary": "This method failed its check, against 20 barriers for holes by photoemission on MoS₂ and WS₂ of one or more layers. A change of insulator was 1.31 eV off (root mean square), where 0.5 was allowed and predicting no change gives 1.28. The values were 1.0 eV off, and the worst, one each of TiO₂ and ZnO, 2.5 eV. Three changes of channel on silica were 0.95 eV off, against 0.57. Six conduction edges by internal photoemission were from 0.4 eV too low to 1.4 eV too high. These figures are from before hydrogen was tethered to the anions in the melt. The channel's gap, which the barrier for electrons subtracts, is unchecked, as are the density, the permittivity and the bonds.", "properties": {}}, "caveats": ["The barriers rest on the dipoles of the film's faces, which the potential and the assumed amount of hydrogen set, and the standard errors leave that out. The potential feels no long-range field, and nothing keeps a film unpolarised. So a stack's barriers are for the film's middle, between faces whose own can differ by 2 eV. An insulator that is grown on a sheet may meet it quite differently, and its screening of the sheet's gap isn't included.", "A stack has a gap if r²SCAN gives it over 0.3 eV at its one k-point. The others are averaged in, and the mean is unsound if they are the majority.", "By our own rule, a cell is partly crystallised if its cations' strongest Bragg peak is over half a perfect crystal's. Glassy ones have 0.15 to 0.4 of it, and some lie between.", "The hybrid's gaps of these glasses can miss those of real films by about 2 eV either way. Silica's is 9.9 eV against a measured 8.9 (Afanas'ev and Stesmans, 2000).", "The quick quench leaves defects in some films, such as molecules of water, or silicon with under four anions."], "this_stack": {"electron_barrier_ev": 3.151, "hole_barrier_ev": 3.128, "r2scan_gap_at_one_k_point_ev": 2.135}, "mean_of_all_stacks": {"electron_barrier_ev": 3.092, "hole_barrier_ev": 3.188, "percent_with_a_gap": 93.75}, "partly_crystallised": false, "strongest_bragg_peak_of_the_cations": 0.11, "closest_pair_across_without_hydrogen": {"atoms": "S–B", "angstrom": 3.16}, "hydrogens_on_no_anion": 0, "quench_ps": 14.7, "structure_from_learned_potential": {"lattice_angstrom": [[11.0, 0.0, 0.0], [-5.5, 9.526, 0.0], [0.0, 0.0, 28.441]], "sites_fractional": [["Mo", 0.1706, 0.6634, 0.0578], ["S", 0.8372, 0.33, 0.0037], ["S", 0.8373, 0.3292, 0.1128], ["Mo", 0.3358, 0.9951, 0.0584], ["S", 0.0033, 0.6636, 0.0036], ["S", 0.0047, 0.6643, 0.1129], ["Mo", 0.1703, 0.1632, 0.0581], ["S", 0.8367, 0.8299, 0.0039], ["S", 0.8373, 0.8307, 0.1131], ["Mo", 0.337, 0.4967, 0.0578], ["S", 0.0032, 0.1627, 0.0034], ["S", 0.0041, 0.1642, 0.1127], ["Mo", 0.5033, 0.8293, 0.0584], ["S", 0.1706, 0.4967, 0.003], ["S", 0.1704, 0.497, 0.1117], ["Mo", 0.5031, 0.3296, 0.0587], ["S", 0.1703, 0.9962, 0.0036], ["S", 0.1702, 0.9972, 0.1129], ["Mo", 0.6702, 0.6636, 0.0587], ["S", 0.3377, 0.3301, 0.0036], ["S", 0.336, 0.3305, 0.1129], ["Mo", 0.8367, 0.9964, 0.0584], ["S", 0.5046, 0.6639, 0.0036], ["S", 0.5028, 0.6628, 0.1131], ["Mo", 0.6705, 0.1618, 0.0584], ["S", 0.3374, 0.8298, 0.0035], ["S", 0.3362, 0.829, 0.113], ["Mo", 0.8374, 0.4968, 0.0586], ["S", 0.5031, 0.1618, 0.0042], ["S", 0.5033, 0.162, 0.1128], ["Mo", 0.0039, 0.8305, 0.0583], ["S", 0.6708, 0.497, 0.0043], ["S", 0.6701, 0.4967, 0.1133], ["Mo", 0.0041, 0.3298, 0.0577], ["S", 0.67, 0.9952, 0.0037], ["S", 0.6701, 0.9959, 0.1133], ["O", 0.2102, 0.4498, 0.5599], ["B", 0.8271, 0.8033, 0.6997], ["B", 0.5697, 0.8205, 0.7944], ["O", 0.3232, 0.8794, 0.8778], ["B", 0.2602, 0.3707, 0.5801], ["N", 0.1695, 0.4719, 0.221], ["O", 0.5051, 0.2925, 0.7223], ["B", 0.8321, 0.5343, 0.2707], ["O", 0.1937, 0.3032, 0.2661], ["O", 0.0276, 0.4749, 0.5285], ["O", 0.8796, 0.129, 0.7148], ["O", 0.5626, 0.3889, 0.5587], ["B", 0.7061, 0.5991, 0.6425], ["B", 0.9122, 0.8673, 0.5199], ["B", 0.5545, 0.3266, 0.8999], ["O", 0.8667, 0.9421, 0.4948], ["O", 0.9563, 0.6403, 0.2894], ["O", 0.1713, 0.2297, 0.587], ["B", 0.285, 0.1737, 0.7844], ["B", 0.8079, 0.0196, 0.6846], ["O", 0.5121, 0.8752, 0.7654], ["B", 0.6834, 0.8222, 0.2971], ["O", 0.4669, 0.2932, 0.2114], ["O", 0.6271, 0.2369, 0.5253], ["O", 0.7154, 0.8679, 0.8003], ["B", 0.1799, 0.8128, 0.6007], ["O", 0.8152, 0.1898, 0.3795], ["O", 0.2953, 0.1028, 0.7455], ["O", 0.3245, 0.8531, 0.718], ["B", 0.3716, 0.0711, 0.4732], ["O", 0.5034, 0.7184, 0.379], ["O", 0.5159, 0.236, 0.3057], ["B", 0.5195, 0.16, 0.6398], ["O", 0.642, 0.4394, 0.8197], ["N", 0.7546, 0.5549, 0.2363], ["B", 0.5826, 0.86, 0.3689], ["B", 0.1119, 0.6171, 0.5373], ["O", 0.3928, 0.8358, 0.4521], ["B", 0.2946, 0.8238, 0.4835], ["O", 0.9817, 0.2488, 0.5537], ["O", 0.5862, 0.4652, 0.8958], ["O", 0.1941, 0.9189, 0.5731], ["O", 0.1668, 0.6905, 0.2481], ["O", 0.7663, 0.8842, 0.6976], ["B", 0.9394, 0.3138, 0.3873], ["O", 0.9403, 0.0336, 0.5865], ["O", 0.4253, 0.2149, 0.8974], ["B", 0.6996, 0.7366, 0.5634], ["B", 0.5616, 0.7129, 0.489], ["O", 0.2167, 0.4507, 0.8184], ["O", 0.7757, 0.404, 0.2943], ["O", 0.473, 0.6138, 0.457], ["O", 0.0012, 0.1582, 0.3139], ["B", 0.0212, 0.3766, 0.2197], ["N", 0.864, 0.4671, 0.6261], ["O", 0.284, 0.8037, 0.7975], ["O", 0.669, 0.3071, 0.9068], ["B", 0.9504, 0.9056, 0.773], ["O", 0.7812, 0.7863, 0.3061], ["O", 0.4834, 0.1636, 0.5941], ["B", 0.6074, 0.2541, 0.4778], ["N", 0.4697, 0.1906, 0.4591], ["O", 0.8474, 0.508, 0.7753], ["B", 0.139, 0.8159, 0.3637], ["B", 0.1664, 0.9212, 0.5264], ["B", 0.5336, 0.8907, 0.4458], ["B", 0.6546, 0.528, 0.8553], ["B", 0.0301, 0.1704, 0.5762], ["B", 0.7289, 0.3872, 0.6449], ["O", 0.8119, 0.0831, 0.4507], ["O", 0.2405, 0.833, 0.6433], ["O", 0.1383, 0.1402, 0.3762], ["B", 0.1533, 0.5267, 0.8309], ["B", 0.0708, 0.3887, 0.5466], ["B", 0.6833, 0.1961, 0.9011], ["B", 0.5089, 0.6491, 0.2495], ["B", 0.8159, 0.4328, 0.4268], ["O", 0.0224, 0.49, 0.8152], ["N", 0.406, 0.5252, 0.2485], ["N", 0.6166, 0.8617, 0.4784], ["B", 0.1974, 0.4641, 0.3861], ["N", 0.0751, 0.3273, 0.3772], ["B", 0.717, 0.4914, 0.7785], ["B", 0.6641, 0.7451, 0.8283], ["B", 0.2806, 0.777, 0.8453], ["O", 0.206, 0.6973, 0.5039], ["N", 0.0383, 0.6938, 0.3906], ["B", 0.8079, 0.1579, 0.2397], ["B", 0.1157, 0.5669, 0.2254], ["O", 0.7036, 0.0984, 0.894], ["N", 0.7399, 0.6802, 0.8464], ["B", 0.6413, 0.3138, 0.2996], ["B", 0.4039, 0.156, 0.714], ["O", 0.3012, 0.1275, 0.8271], ["B", 0.0529, 0.5703, 0.3933], ["N", 0.5175, 0.7004, 0.8251], ["B", 0.3746, 0.8459, 0.7608], ["O", 0.1859, 0.95, 0.3811], ["O", 0.7252, 0.3181, 0.4507], ["O", 0.8085, 0.7158, 0.6624], ["O", 0.5939, 0.6666, 0.5282], ["O", 0.6807, 0.0893, 0.2381], ["B", 0.9712, 0.145, 0.7497], ["B", 0.7651, 0.9613, 0.4764], ["B", 0.5264, 0.4697, 0.5834], ["O", 0.8043, 0.5522, 0.4252], ["O", 0.6993, 0.849, 0.5879], ["B", 0.0986, 0.7096, 0.2856], ["B", 0.0751, 0.2068, 0.3559], ["O", 0.6421, 0.6045, 0.6005], ["O", 0.2674, 0.2884, 0.7814], ["B", 0.9411, 0.55, 0.8124], ["N", 0.4131, 0.0748, 0.6755], ["B", 0.5573, 0.2611, 0.5596], ["B", 0.9733, 0.5629, 0.6063], ["N", 0.2777, 0.943, 0.4925], ["O", 0.9075, 0.8092, 0.7368], ["N", 0.1952, 0.1933, 0.8903], ["B", 0.1752, 0.3353, 0.7898], ["N", 0.6018, 0.9654, 0.4025], ["O", 0.1814, 0.8009, 0.3199], ["O", 0.9737, 0.4723, 0.2123], ["O", 0.9458, 0.6483, 0.8432], ["O", 0.3275, 0.4854, 0.3949], ["B", 0.5993, 0.4219, 0.7071], ["B", 0.8868, 0.7327, 0.8354], ["O", 0.1808, 0.581, 0.386], ["O", 0.9676, 0.863, 0.8165], ["O", 0.6603, 0.5234, 0.7412], ["B", 0.3052, 0.1813, 0.8714], ["B", 0.3258, 0.9214, 0.6782], ["N", 0.092, 0.6655, 0.5828], ["N", 0.954, 0.2379, 0.2393], ["B", 0.1155, 0.0113, 0.363], ["B", 0.8802, 0.8231, 0.3405], ["B", 0.8034, 0.9725, 0.6036], ["O", 0.0471, 0.2763, 0.7686], ["O", 0.6506, 0.8978, 0.3266], ["N", 0.9335, 0.4353, 0.403], ["O", 0.048, 0.9041, 0.5081], ["O", 0.7835, 0.0452, 0.6397], ["B", 0.4376, 0.6111, 0.4109], ["B", 0.2628, 0.435, 0.2446], ["B", 0.8974, 0.6677, 0.4], ["O", 0.6143, 0.7759, 0.2539], ["O", 0.2281, 0.6409, 0.8593], ["B", 0.052, 0.2288, 0.2731], ["O", 0.8461, 0.7492, 0.3818], ["N", 0.6488, 0.4566, 0.6594], ["O", 0.009, 0.9326, 0.3312], ["O", 0.8353, 0.7614, 0.5496], ["O", 0.9988, 0.0446, 0.7662], ["O", 0.6589, 0.2443, 0.6519], ["B", 0.7434, 0.0838, 0.4103], ["O", 0.3962, 0.4392, 0.5951], ["H", 0.4437, 0.2711, 0.2444], ["H", 0.4689, 0.2125, 0.1994], ["H", 0.7909, 0.6474, 0.2199], ["H", 0.664, 0.4755, 0.223], ["H", 0.4249, 0.6158, 0.8334], ["H", 0.1017, 0.1544, 0.8742], ["H", 0.3562, 0.9704, 0.8638], ["H", 0.2001, 0.2335, 0.9225]]}, "structure_after_r2scan": {"lattice_angstrom": [[11.0, 0.0, 0.0], [-5.5, 9.526, 0.0], [0.0, 0.0, 28.441]], "sites_fractional": [["Mo", 0.1217, 0.6116, 0.0573], ["S", 0.7882, 0.278, 0.0026], ["S", 0.7883, 0.2782, 0.1126], ["Mo", 0.2883, 0.9444, 0.0575], ["S", 0.9549, 0.6114, 0.0024], ["S", 0.9553, 0.612, 0.1123], ["Mo", 0.1217, 0.1114, 0.058], ["S", 0.7882, 0.7782, 0.0024], ["S", 0.7883, 0.7781, 0.1124], ["Mo", 0.2884, 0.4449, 0.0578], ["S", 0.9553, 0.1113, 0.0027], ["S", 0.9544, 0.1114, 0.1126], ["Mo", 0.455, 0.7783, 0.0573], ["S", 0.1219, 0.4446, 0.0026], ["S", 0.1207, 0.4443, 0.1121], ["Mo", 0.4548, 0.2777, 0.0582], ["S", 0.1219, 0.9453, 0.0027], ["S", 0.1216, 0.9442, 0.1126], ["Mo", 0.6215, 0.6116, 0.0574], ["S", 0.2879, 0.2778, 0.0034], ["S", 0.2884, 0.2784, 0.1131], ["Mo", 0.7881, 0.9447, 0.0575], ["S", 0.4547, 0.6111, 0.0024], ["S", 0.4554, 0.6122, 0.1122], ["Mo", 0.6216, 0.1113, 0.0576], ["S", 0.2884, 0.7782, 0.0024], ["S", 0.2883, 0.7777, 0.1125], ["Mo", 0.7886, 0.4449, 0.0576], ["S", 0.4547, 0.1114, 0.0028], ["S", 0.4548, 0.1106, 0.1127], ["Mo", 0.9551, 0.7782, 0.0574], ["S", 0.6208, 0.444, 0.0032], ["S", 0.6222, 0.4456, 0.1125], ["Mo", 0.9547, 0.2779, 0.0574], ["S", 0.6218, 0.9449, 0.0025], ["S", 0.6215, 0.9446, 0.1125], ["O", 0.2446, 0.4391, 0.5602], ["B", 0.8541, 0.8078, 0.6976], ["B", 0.6126, 0.8554, 0.8006], ["O", 0.2751, 0.8678, 0.878], ["B", 0.289, 0.3592, 0.5833], ["N", 0.192, 0.5312, 0.2257], ["O", 0.5414, 0.3051, 0.7217], ["B", 0.8292, 0.5842, 0.2716], ["O", 0.2271, 0.3494, 0.2556], ["O", 0.0655, 0.4746, 0.5318], ["O", 0.8953, 0.1296, 0.7155], ["O", 0.5993, 0.386, 0.557], ["B", 0.7343, 0.6085, 0.6386], ["B", 0.9394, 0.9064, 0.522], ["B", 0.5371, 0.3644, 0.8966], ["O", 0.8887, 0.9808, 0.4993], ["O", 0.9504, 0.6948, 0.2899], ["O", 0.1925, 0.2232, 0.5957], ["B", 0.3165, 0.1838, 0.7858], ["B", 0.8189, 0.0145, 0.6877], ["O", 0.5506, 0.9024, 0.7702], ["B", 0.6718, 0.8229, 0.2995], ["O", 0.5334, 0.2904, 0.212], ["O", 0.5892, 0.1997, 0.5143], ["O", 0.7602, 0.9075, 0.805], ["B", 0.2091, 0.813, 0.6027], ["O", 0.8253, 0.1866, 0.373], ["O", 0.3401, 0.1137, 0.7498], ["O", 0.3679, 0.8692, 0.7184], ["B", 0.3417, 0.0495, 0.4661], ["O", 0.4894, 0.7314, 0.377], ["O", 0.5145, 0.2773, 0.3147], ["B", 0.5376, 0.1649, 0.6372], ["O", 0.6786, 0.4673, 0.819], ["N", 0.7605, 0.5919, 0.2316], ["B", 0.5742, 0.8719, 0.3665], ["B", 0.1492, 0.616, 0.5415], ["O", 0.4106, 0.8523, 0.4537], ["B", 0.3102, 0.824, 0.4865], ["O", 0.009, 0.2479, 0.5599], ["O", 0.6143, 0.5086, 0.8924], ["O", 0.2049, 0.9112, 0.5755], ["O", 0.1752, 0.7334, 0.2631], ["O", 0.7867, 0.8825, 0.7025], ["B", 0.9378, 0.3186, 0.3818], ["O", 0.9558, 0.0328, 0.5958], ["O", 0.3963, 0.2971, 0.8964], ["B", 0.7221, 0.7453, 0.5583], ["B", 0.5806, 0.7266, 0.4863], ["O", 0.2474, 0.462, 0.8134], ["O", 0.7672, 0.4642, 0.3006], ["O", 0.4866, 0.631, 0.4543], ["O", 0.0555, 0.1868, 0.3064], ["B", 0.0439, 0.4305, 0.2264], ["N", 0.8887, 0.4731, 0.6263], ["O", 0.3202, 0.8397, 0.7984], ["O", 0.6132, 0.2958, 0.9015], ["B", 0.9961, 0.9202, 0.7654], ["O", 0.729, 0.7555, 0.3226], ["O", 0.4959, 0.1554, 0.5915], ["B", 0.5706, 0.221, 0.4669], ["N", 0.434, 0.1672, 0.4484], ["O", 0.8707, 0.5192, 0.7694], ["B", 0.0948, 0.8176, 0.3777], ["B", 0.1779, 0.9295, 0.5302], ["B", 0.5494, 0.9031, 0.446], ["B", 0.6938, 0.5609, 0.8532], ["B", 0.0517, 0.1672, 0.5841], ["B", 0.7507, 0.3946, 0.6426], ["O", 0.8217, 0.1003, 0.4488], ["O", 0.28, 0.8407, 0.6435], ["O", 0.1134, 0.1517, 0.3835], ["B", 0.1869, 0.5431, 0.8225], ["B", 0.1042, 0.3846, 0.5497], ["B", 0.6058, 0.1749, 0.8944], ["B", 0.5426, 0.6798, 0.2384], ["B", 0.7887, 0.4039, 0.4247], ["O", 0.0626, 0.5132, 0.8019], ["N", 0.4356, 0.5609, 0.2298], ["N", 0.6357, 0.8763, 0.4778], ["B", 0.1903, 0.4834, 0.3852], ["N", 0.0774, 0.3512, 0.3687], ["B", 0.7441, 0.5102, 0.776], ["B", 0.7132, 0.7817, 0.8309], ["B", 0.286, 0.7891, 0.8437], ["O", 0.2481, 0.6998, 0.5099], ["N", 0.0024, 0.6832, 0.3997], ["B", 0.8361, 0.2116, 0.2435], ["B", 0.1311, 0.6173, 0.2367], ["O", 0.608, 0.0669, 0.8872], ["N", 0.7886, 0.7109, 0.8438], ["B", 0.6354, 0.3669, 0.3064], ["B", 0.4407, 0.1676, 0.7153], ["O", 0.318, 0.1407, 0.8309], ["B", 0.0297, 0.5679, 0.3975], ["N", 0.5664, 0.737, 0.8315], ["B", 0.4135, 0.8712, 0.7632], ["O", 0.1176, 0.9405, 0.3985], ["O", 0.6901, 0.276, 0.4399], ["O", 0.832, 0.73, 0.6575], ["O", 0.6166, 0.6759, 0.5237], ["O", 0.709, 0.1545, 0.2407], ["B", 0.0005, 0.152, 0.746], ["B", 0.7818, 0.984, 0.477], ["B", 0.5601, 0.4652, 0.5817], ["O", 0.7705, 0.5177, 0.4312], ["O", 0.714, 0.848, 0.5867], ["B", 0.0906, 0.7497, 0.2955], ["B", 0.0852, 0.2288, 0.3525], ["O", 0.6726, 0.6054, 0.595], ["O", 0.2974, 0.2965, 0.7786], ["B", 0.9758, 0.5677, 0.8026], ["N", 0.4393, 0.0856, 0.6754], ["B", 0.5606, 0.2456, 0.5542], ["B", 0.0042, 0.5659, 0.609], ["N", 0.2664, 0.9268, 0.4922], ["O", 0.9471, 0.8174, 0.7311], ["N", 0.1484, 0.1553, 0.8817], ["B", 0.2044, 0.3431, 0.7866], ["N", 0.6108, 0.9756, 0.4019], ["O", 0.1543, 0.8272, 0.3347], ["O", 0.9878, 0.5195, 0.2248], ["O", 0.9872, 0.6679, 0.8339], ["O", 0.3181, 0.5035, 0.397], ["B", 0.6281, 0.436, 0.7056], ["B", 0.9307, 0.7553, 0.8296], ["O", 0.1638, 0.5935, 0.3906], ["O", 0.0118, 0.886, 0.8102], ["O", 0.6812, 0.5396, 0.7396], ["B", 0.2869, 0.1978, 0.8699], ["B", 0.3604, 0.9324, 0.6786], ["N", 0.1266, 0.6643, 0.5864], ["N", 0.9826, 0.2877, 0.242], ["B", 0.0577, 0.0111, 0.3792], ["B", 0.8237, 0.8057, 0.3587], ["B", 0.8129, 0.9672, 0.607], ["O", 0.0751, 0.2817, 0.766], ["O", 0.6301, 0.904, 0.3219], ["N", 0.9161, 0.4259, 0.4024], ["O", 0.0823, 0.9653, 0.5179], ["O", 0.7806, 0.0296, 0.6434], ["B", 0.4346, 0.6273, 0.4104], ["B", 0.2909, 0.4849, 0.2367], ["B", 0.8586, 0.6439, 0.4106], ["O", 0.6484, 0.8007, 0.2512], ["O", 0.2572, 0.6543, 0.8522], ["B", 0.0899, 0.2713, 0.2681], ["O", 0.8011, 0.7244, 0.3976], ["N", 0.6767, 0.4691, 0.6582], ["O", 0.9337, 0.9382, 0.3544], ["O", 0.8607, 0.782, 0.5441], ["O", 0.0428, 0.0569, 0.7553], ["O", 0.6772, 0.2518, 0.647], ["B", 0.7521, 0.0926, 0.4074], ["O", 0.4275, 0.4221, 0.5953], ["H", 0.4669, 0.275, 0.2368], ["H", 0.5653, 0.2251, 0.2194], ["H", 0.8079, 0.6723, 0.2088], ["H", 0.6797, 0.503, 0.2178], ["H", 0.4751, 0.6526, 0.8409], ["H", 0.0665, 0.0776, 0.8644], ["H", 0.2996, 0.9589, 0.8654], ["H", 0.123, 0.1902, 0.9108]]}, "definitions": "The barrier for holes is the channel's valence edge less the insulator's, and that for electrons is the insulator's conduction edge less the channel's. By our own rule, the glass's valence edge passes over one filled level for every 20 anions, which in oxides usually puts it 0.2 to 0.7 eV under the highest, and with nitrogen can put it further. Its conduction edge passes over up to as many empty levels that are spread over fewer than ten atoms.", "run_times": ["r²SCAN and HSE06 on the channel in our DFT code, 2 runs (3 to 12 atoms): 8 to 30 s each on 16 vCPUs (AMD EPYC, Intel Xeon).", "melt, quench and vibrations of the glass with PET-MAD, 6 runs (137 atoms): 1,628 to 3,449 s each on 4 vCPUs (AMD EPYC, Intel Xeon).", "r²SCAN relaxation of the glass in our DFT code, 6 runs (137 atoms): 357 to 791 s each on 16 vCPUs (AMD EPYC, Intel Xeon).", "levels of the glass in our DFT code, once with HSE06 and twice with dielectric-dependent PBE0, 6 runs (137 atoms): 206 to 301 s each on 16 vCPUs (AMD EPYC).", "melt and quench of the film with PET-MAD, 16 runs (163 atoms): 1,850 to 3,178 s each on 4 vCPUs (AMD EPYC).", "relaxation of the sheet on the film with PET-MAD and D3, 16 runs (199 atoms): 278 to 2,195 s each on 4 vCPUs (AMD EPYC, Intel Xeon).", "r²SCAN+rVV10 relaxation of the stack in our DFT code, 16 runs (199 atoms): 59 to 230 s each on 16 vCPUs (AMD EPYC, Intel Xeon)."]}